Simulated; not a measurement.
{"formula": "RbMnCl2F", "space_group": "P4/mmm", "property": "magnetocrystalline anisotropy and orbital moments", "method": {"name": "r²SCAN with spin–orbit coupling, in the projected form, by second variation", "program": "dft", "known_error": "On insulators with first-row d³ or high-spin d⁵ ions in our tests, it missed the measured anisotropy by up to 0.35 meV per magnetic atom. On eight of those in the DFT code, second variation missed by up to 0.13 meV, which was half of that crystal's measured value, and gave the wrong sign for one with a tiny anisotropy. r²SCAN has no unique form for spins that can tilt. On 60 random magnets with small cells, in the DFT code but with older PAW data and coarser k-meshes, the spin–orbit part in its multicollinear form, which we trust less, differed from the projected form's by a median of 21%, and had the other sign for 6. In the projected form, second variation came within 10% of self-consistent runs for 56 of the 58 of those that had both."}, "notes": ["Spin–orbit coupling is added to the collinear state by second variation. In r²SCAN the spin moments within atomic spheres are Mn ±4.11 μB. This calculation leaves out the U, so its moments and gap differ from the ground state's. Without spin–orbit coupling, and on a rough k-mesh, the gap is about 3.8 eV.", "The anisotropy is for 0 K, and includes the dipolar energy. We haven't tested the orbital moments against measurements.", "The remaining notes are on the crystal's structure and ground state.", "In our tests on five chlorides and bromides, the gap in r²SCAN with a U was up to 1.5 eV too narrow. We have tested no fluoride, whose gap may be several eV too narrow.", "r²SCAN+U can choose the wrong magnetic order, or give one to a crystal that really has none."], "caution": "Some of these results are doubtful; see the notes after them.", "structure": {"cell": {"a": 5.211, "c": 4.121}, "sites": [["Rb", "1a", 0, 0, 0], ["Mn", "1d", 0.5, 0.5, 0.5], ["Cl", "2e", 0, 0.5, 0.5], ["F", "1c", 0.5, 0.5, 0]], "relaxed_in": "r²SCAN+U (U = 1.7 eV on Mn)", "starting_structure": "a calculated one from the Alexandria database"}, "values": {"anisotropy_constant_MJ_per_m3": 0.043, "anisotropy_energy_meV_per_magnetic_atom": 0.03, "easy_axis": "c", "direction_is_clear_of_the_known_error": false, "orbital_moments_μB": {"spins along c": {"Mn": 0.004}, "spins along a": {"Mn": 0.003}}}, "ground_state": {"method": "r²SCAN+U", "program": "dft", "energy_above_hull_meV_per_atom": 14, "magnetic_order": "antiferromagnetic"}, "notes_on_the_results": {"notes": ["In the calculated order, spins are opposed in all of the Mn–Mn pairs at 4.12 Å and in all at 5.21 Å. The real crystal's pattern can be another.", "The easy axis comes out as c. Spins at right angles to it, along a, cost 0.0301 meV per magnetic atom more, so K = 0.043 MJ/m³. K is less than semilocal functionals usually miss by in an insulator, so which direction is easier isn't settled.", "In meV per magnetic atom, the energy along a less that along c is made of +0.041 from spin–orbit coupling in second variation and −0.011 from the dipolar fields between the atoms (without a sample's shape). Half the change in each element's spin–orbit energy is Rb +0.000, Mn +0.036, Cl +0.028, F −0.022. That splits what two elements cause together equally between them, and would add up to the first part if second order were exact.", "Orbital moments are means over a site's atoms, projected on orthogonalised (Löwdin) atomic orbitals, in second variation, and positive where parallel to the atom's spin.", "The dipolar part is summed over the spin density of the run without spin–orbit coupling. It leaves out each atom's field on itself, taking an atom to be all the points that lie nearest to it. With touching spheres as the atoms, it would be −0.035 meV per magnetic atom, in place of −0.011.", "In its projected form, r²SCAN sees the spin density only along the direction that is being tested, so a tilt of the spins away from that direction has no exchange field.", "The finest k-mesh has 360 points, with a smearing of 0.05 eV. The directions are compared by their free energies at that smearing. The PAW data and the cutoff, of 627 eV, are the defaults of the DFT code."]}, "run_times": {"this_property": ["r²SCAN single point (10 atoms, 45 k-points, spin-polarised): 12 s on 4 vCPUs (Intel Xeon).", "NumPy and SciPy, dipolar sum over the spin density: 7 s on 4 vCPUs (Intel Xeon).", "r²SCAN single point with force-theorem magnetic anisotropy, continued from the converged state (10 atoms, 45 k-points, 360-point k-mesh for the non-self-consistent bands, spin-polarised): 79 s on 4 vCPUs (Intel Xeon).", "Together these used 6.5 vCPU-minutes."]}}